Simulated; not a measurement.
{"material": "amorphous Si₆₆Y₃₄ oxynitride with 58% N", "family": "silicate glasses and oxynitrides", "design": {"base": "Si", "second": "Y", "second_percent": 34, "third": null, "third_percent": 0, "fourth": null, "fourth_percent": 0, "nitrogen": 58}, "nominal_atomic_percent": {"N": 34.02, "O": 24.63, "Si": 27.29, "Y": 14.06}, "method": "One cell of this glass, which learned potentials quenched from the melt and DFT then relaxed. One cell's values scatter about the glass's. Springs kept the hot anions from pairing. So fast a quench leaves more disorder than a real glass has, and the composition may really crystallise or unmix. VASP then calculated the cells in r²SCAN+rVV10 at one k-point, without spin. A cell counts as relaxed if no force is over 0.15 eV/Å. A learned potential proposes how the ions follow a strain or a field, and directions in which it slides are pinned. That can leave one cell's modulus a fifth too high. The moduli are Voigt's averages, an upper bound. Neighbours are counted within 1.32 times the cation's usual distance to its three nearest anions, and their means are over the cations. The mean bond length averages each kind of bond's median. The formation energy is from the elements' crystals and molecules, whose runs had their own cutoff and k-meshes, with no correction. The electrons' responses are plain r²SCAN's. The spectrum is of independent electrons on a finer mesh, with the empty bands raised by HSE06's shift. Tauc's line is fitted where α is 30,000 to 200,000 per cm, and no gap is given where it ends well below the cells' lowest transitions. The index is at 633 nm, from ε∞ in a finite field, with that spectrum's dispersion.", "check_against_measurements": {"summary": "Against measurements on dense films and bulk glasses of oxides and oxynitrides, this method's mean error, and its root-mean-square error in a change, were: density 1% low and 5% (45 cases); Young's modulus 18% low and 21% (29 cases); index 1% high and 3% (34 cases); dielectric constant κ 3% low and 37% (76 cases); Tauc gap 13% low and 23% (31 cases, and 1 with no value). Over amorphous materials of all sorts, they were 1% high and 2% for 50 bond lengths, and 1% high and 13% for 53 coordination numbers. No formation energy or thermal conductivity was compared.", "properties": {"density": {"bar": "met", "least_change_taken_as_resolved": "12%"}, "Young's modulus": {"bar": "missed, with an error in a change of 21% (23% among films), against a bar of 11% and 64% for predicting no change", "least_change_taken_as_resolved": "26%"}, "refractive index": {"bar": "missed, with an error in a change of 4.1% among films, against a bar of 3.5% and 19% for predicting no change", "least_change_taken_as_resolved": "7%"}, "dielectric constant κ": {"bar": "missed, with an error in a change of 37% (45% among films), against a bar of 15% and 90% for predicting no change", "least_change_taken_as_resolved": "45%"}, "Tauc gap": {"bar": "missed, with an error in a change of 23%, against a bar of 9% and 39% for predicting no change", "least_change_taken_as_resolved": "26%"}, "mean bond length": {"bar": "missed, with an error in a change of 2.7% among films, against a bar of 2% and 22% for predicting no change", "least_change_taken_as_resolved": "4%"}, "mean coordination number": {"bar": "missed, with an error in a change of 13% (15% among films), against a bar of 10% and 69% for predicting no change", "least_change_taken_as_resolved": "17%"}}}, "atoms_in_the_cell": {"N": 34, "O": 26, "Si": 28, "Y": 14}, "density_g_per_cm3": 3.683, "youngs_modulus_gpa": 123.689, "mean_coordination": 4.619, "mean_bond_length_angstrom": 1.985, "formation_energy_ev_per_atom": -2.146, "bulk_modulus_gpa": 101.131, "shear_modulus_gpa": 47.714, "failures": [], "structure_from_the_learned_potential": {"cubic_cell_side_angstrom": 10.97, "positions_angstrom": {"N": [[6.958, 5.742, 1.308], [2.335, 7.829, 7.12], [4.952, 4.661, 10.895], [9.029, 6.903, 2.506], [6.446, 4.993, 6.867], [10.128, 9.67, 1.059], [7.189, 5.404, 9.44], [7.14, 2.33, 7.814], [3.113, 8.167, 4.343], [2.824, 4.751, 9.431], [5.583, 0.137, 6.88], [1.294, 2.95, 2.697], [9.7, 8.875, 7.958], [10.91, 10.309, 5.826], [9.227, 10.19, 3.341], [7.824, 3.226, 5.158], [1.983, 3.591, 5.147], [4.561, 2.876, 6.537], [9.599, 6.317, 8.345], [5.667, 9.606, 4.273], [4.741, 6.629, 8.579], [7.337, 3.082, 0.086], [7.283, 8.852, 1.672], [10.433, 4.642, 4.248], [10.431, 2.19, 4.855], [1.172, 2.017, 10.821], [5.766, 1.32, 4.206], [9.817, 2.866, 1.365], [9.32, 3.98, 6.965], [0.258, 4.165, 9.158], [7.172, 7.698, 7.925], [3.721, 5.545, 6.206], [8.75, 7.414, 10.772], [9.561, 2.05, 9.608]], "O": [[3.529, 0.245, 5.021], [4.722, 9.432, 10.599], [1.213, 9.748, 3.306], [0.745, 5.429, 6.943], [0.445, 0.67, 1.952], [8.854, 7.367, 5.787], [7.672, 0.497, 1.446], [5.678, 7.028, 3.836], [3.644, 6.981, 0.072], [5.385, 4.063, 4.348], [1.505, 4.699, 0.799], [9.278, 0.565, 7.495], [1.315, 7.374, 2.471], [7.453, 0.107, 9.36], [9.298, 4.803, 10.753], [0.789, 6.548, 10.255], [4.621, 1.744, 8.968], [7.032, 2.965, 2.601], [1.166, 1.938, 8.097], [1.945, 9.035, 10.572], [5.34, 1.373, 1.061], [3.71, 3.38, 1.957], [4.898, 8.005, 6.305], [2.81, 5.404, 3.063], [0.726, 10.274, 8.459], [3.407, 9.021, 1.771]], "Si": [[2.294, 8.517, 2.947], [7.886, 7.234, 1.236], [6.845, 1.935, 1.258], [7.61, 3.704, 6.9], [4.077, 5.779, 9.939], [1.343, 5.041, 10.157], [2.294, 4.204, 2.128], [9.058, 3.142, 10.865], [0.608, 3.275, 4.248], [6.53, 2.771, 4.17], [8.533, 10.029, 1.732], [0.386, 2.227, 1.413], [8.775, 7.622, 7.383], [5.211, 0.032, 5.203], [10.438, 4.951, 7.805], [3.805, 7.016, 7.107], [10.784, 10.279, 2.601], [10.409, 10.262, 7.412], [0.316, 2.47, 9.337], [5.007, 4.459, 6.068], [6.625, 4.718, 10.892], [8.286, 1.272, 8.631], [8.724, 6.086, 9.805], [5.438, 1.746, 7.556], [3.42, 8.604, 0.117], [9.543, 3.586, 5.296], [6.386, 6.227, 8.149], [4.805, 8.168, 4.659]], "Y": [[7.903, 8.094, 4.06], [8.876, 4.65, 2.517], [4.987, 5.418, 2.436], [6.096, 9.578, 8.607], [5.496, 10.184, 1.889], [2.048, 9.756, 5.838], [3.841, 2.67, 10.691], [3.525, 2.302, 4.221], [0.681, 7.876, 8.537], [0.576, 10.733, 10.554], [2.368, 3.633, 7.351], [1.758, 6.005, 5.022], [10.704, 7.415, 1.037], [9.183, 0.536, 5.204]]}}, "structure_relaxed_by_dft": {"cubic_cell_side_angstrom": 10.964, "positions_angstrom": {"N": [[6.957, 5.712, 1.293], [2.461, 7.938, 7.259], [4.951, 4.627, 10.855], [8.999, 6.88, 2.555], [6.455, 5.026, 6.848], [10.1, 9.634, 1.049], [7.219, 5.381, 9.428], [7.149, 2.333, 7.751], [3.087, 8.191, 4.432], [2.814, 4.762, 9.393], [5.551, 0.139, 6.87], [1.301, 2.911, 2.658], [9.731, 8.936, 8.127], [10.911, 10.243, 5.821], [9.209, 10.198, 3.322], [7.823, 3.294, 5.114], [1.98, 3.584, 5.115], [4.568, 2.901, 6.527], [9.602, 6.345, 8.36], [5.653, 9.594, 4.27], [4.769, 6.601, 8.586], [7.323, 3.056, 0.066], [7.257, 8.827, 1.677], [10.463, 4.642, 4.223], [10.405, 2.18, 4.797], [1.151, 2.001, 10.751], [5.803, 1.313, 4.207], [9.802, 2.824, 1.354], [9.33, 4.01, 6.927], [0.245, 4.176, 9.117], [7.178, 7.735, 8.006], [3.702, 5.56, 6.195], [8.775, 7.376, 10.82], [9.542, 2.041, 9.568]], "O": [[3.536, 0.266, 4.993], [4.652, 9.437, 10.653], [1.198, 9.767, 3.259], [0.751, 5.512, 6.925], [0.445, 0.642, 1.859], [8.865, 7.544, 5.877], [7.646, 0.478, 1.427], [5.627, 7.02, 3.799], [3.633, 6.952, 0.074], [5.379, 4.067, 4.34], [1.508, 4.649, 0.773], [9.297, 0.564, 7.473], [1.218, 7.323, 2.689], [7.411, 0.12, 9.304], [9.308, 4.773, 10.769], [0.784, 6.531, 10.279], [4.63, 1.728, 8.95], [7.002, 2.957, 2.572], [1.122, 1.967, 8.0], [1.883, 8.996, 10.632], [5.311, 1.349, 1.051], [3.729, 3.349, 1.947], [4.976, 7.948, 6.294], [2.81, 5.386, 3.015], [0.85, 10.279, 8.38], [3.362, 8.921, 1.829]], "Si": [[2.242, 8.502, 3.039], [7.873, 7.208, 1.266], [6.823, 1.913, 1.236], [7.618, 3.734, 6.87], [4.077, 5.756, 9.924], [1.338, 5.025, 10.134], [2.307, 4.162, 2.1], [9.044, 3.113, 10.85], [0.615, 3.249, 4.206], [6.53, 2.78, 4.152], [8.51, 10.001, 1.718], [0.387, 2.207, 1.365], [8.785, 7.715, 7.491], [5.22, 0.033, 5.187], [10.434, 4.993, 7.777], [3.848, 7.016, 7.12], [10.761, 10.278, 2.567], [10.443, 10.252, 7.42], [0.299, 2.476, 9.271], [5.004, 4.49, 6.057], [6.622, 4.696, 10.87], [8.274, 1.274, 8.587], [8.744, 6.07, 9.825], [5.437, 1.757, 7.528], [3.37, 8.567, 0.171], [9.551, 3.592, 5.262], [6.415, 6.237, 8.162], [4.79, 8.161, 4.663]], "Y": [[7.906, 8.096, 4.095], [8.86, 4.622, 2.499], [4.985, 5.414, 2.412], [6.016, 9.592, 8.623], [5.471, 10.166, 1.905], [2.099, 9.837, 6.015], [3.826, 2.628, 10.667], [3.549, 2.314, 4.213], [0.738, 7.847, 8.557], [0.511, 10.707, 10.492], [2.364, 3.669, 7.308], [1.709, 6.004, 4.925], [10.714, 7.393, 1.081], [9.194, 0.502, 5.195]]}}, "run_times": ["melt and quench on the learned potential PET-MAD-S 1.6 (with VASP's single points, to correct its pressure), 6 runs (99 to 102 atoms): 5,504 to 9,431 s each on 4 vCPUs (AMD EPYC).", "r²SCAN+rVV10 relaxation in VASP, 6 runs (99 to 102 atoms): 319 to 901 s each on 16 vCPUs (AMD EPYC).", "r²SCAN response to a field in VASP, 4 runs (99 to 102 atoms): 713 to 2,649 s each on 16 vCPUs (AMD EPYC, Intel Xeon).", "r²SCAN+rVV10 force constants in VASP, 4 runs (99 to 102 atoms): 478 to 665 s each on 16 vCPUs (AMD EPYC).", "r²SCAN+rVV10 elastic constants in VASP, 6 runs (99 to 102 atoms): 788 to 1,939 s each on 16 vCPUs (AMD EPYC).", "HSE06 levels in VASP, 4 runs (99 to 102 atoms): 165 to 353 s each on 16 vCPUs (AMD EPYC).", "r²SCAN optical spectrum in VASP, 4 runs (99 to 102 atoms): 395 to 830 s each on 16 vCPUs (AMD EPYC, Intel Xeon)."]}